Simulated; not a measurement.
{"formula": "Rb2Cr3As3", "space_group": "Amm2", "property": "relaxed structure and formation energy", "method": {"name": "r²SCAN", "program": "dft", "known_error": "On magnetic metals in our tests, it missed measured formation enthalpies by 0.08 eV per atom and volumes by 2% on average. Its competing phases and elements may have used any of our builds. Put on one zero, their energies agreed within 0.13 meV per atom in nine of ten, but about one magnetic run in fifty ended in another state."}, "notes": ["A learned potential took the relaxation's first steps, and DFT finished it. No distortion of lower symmetry was looked for, except any that an order of spins or orbitals brings, so the crystal may be unstable against one.", "The hull is built from a list of measured and predicted phases of these elements, in the same method. Most of those were relaxed by a learned potential and then loosely by DFT, which in a few left the potential's cell as it was.", "In our tests the cohesive energies of 22 transition metals missed by 0.4 eV per atom on average, and a compound carries its elements' errors in proportion.", "The states at the Fermi level are averaged over about 0.1 eV.", "A label such as Rb1 counts that element's sites, in the structure's order.", "r²SCAN puts the magnetic metals Cr, Fe and Co too low in energy beside many of their compounds, so one that has been made can seem unstable, most of all where that element is among its competing phases. In our tests, the formation energies of CoSb, Co₂P, Zr₂Co, HfCo₂, FeGe, FeSi and Cr₃Si lay about 0.1 to 0.2 eV per atom above measured ones, but those of Pt's alloys with Cr or Fe (CrPt₃, FePt, FePt₃ and Fe₃Pt) lay about as far below.", "r²SCAN can give a metal moments that are too large, or that the real one lacks, and can choose the wrong order.", "r²SCAN's large moments on Cr made several metals' volumes over 5% too large in our tests."], "caution": "Some of these results are doubtful; see the notes after them.", "structure": {"cell": {"a": 4.393, "b": 10.475, "c": 17.835}, "sites": [["Rb", "2a", 0, 0, 0], ["Rb", "2b", 0.5, 0, 0.2105], ["Rb", "4d", 0, 0.192, 0.8062], ["Cr", "2a", 0, 0, 0.621], ["Cr", "2b", 0.5, 0, 0.4574], ["Cr", "4d", 0, 0.143, 0.4916], ["Cr", "4e", 0.5, 0.147, 0.5905], ["As", "2a", 0, 0, 0.3771], ["As", "2b", 0.5, 0, 0.7023], ["As", "4d", 0, 0.2489, 0.6194], ["As", "4e", 0.5, 0.2463, 0.4604]], "relaxed_in": "r²SCAN", "before_relaxation": {"source": "a calculated one from the Materials Cloud three-dimensional crystals database, as copied in the data set Massive Atomic Diversity", "space_group": "P-6m2", "cell": {"a": 10.202, "c": 4.091}, "sites": [["Rb", "1a", 0, 0, 0], ["Rb", "3k", 0.2045, 0.7955, 0.5], ["Cr", "3j", 0.7501, 0.2499, 0], ["Cr", "3k", 0.586, 0.414, 0.5], ["As", "3j", 0.5057, 0.4943, 0], ["As", "3k", 0.8292, 0.1708, 0.5]]}}, "values": {"formation_energy_eV_per_atom": -0.44, "energy_above_hull_meV_per_atom": 10, "cohesive_energy_eV_per_atom": 3.01, "band_gap_eV": 0.0, "states_at_fermi_level_per_eV_per_atom": 0.22, "unenhanced_sommerfeld_coefficient_mJ_per_K2_per_mol_of_atoms": 0.51, "density_g_per_cm3": 4.47, "volume_Å3_per_atom": 25.64, "magnetic_order": "ferrimagnetic", "kind_of_order_is_decided_in_this_method": true, "net_moment_μB_per_formula_unit": 2.71, "dimensions_of_bonding": 3, "is_polar": true, "nearest_neighbours_Å": {"Cr–As": 2.5, "Rb–As": 3.38}, "neighbours": {"Rb1": "6 As (2 at 3.38 and 4 at 3.52 Å)", "Rb2": "6 As (2 at 3.70 and 4 at 3.79 Å) [RbAs₆ trigonal prism]", "Rb3": "6 As at 3.38 to 3.58 Å [distorted RbAs₆ trigonal prism]", "Cr1 and Cr2": "4 As at 2.58 to 2.63 Å and 6 Cr at 2.73 to 2.83 Å", "Cr3": "4 As (2 at 2.51, 1 at 2.53 and 1 at 2.54 Å) and 6 Cr at 2.73 to 3.00 Å", "Cr4": "4 As (2 at 2.50, 1 at 2.52 and 1 at 2.54 Å) and 5 Cr (2 at 2.74, 2 at 2.82 and 1 at 2.83 Å)", "As1 and As2": "4 Cr at 2.52 to 2.63 Å and 4 Rb at 3.47 to 3.70 Å", "As3": "4 Cr (2 at 2.50, 1 at 2.54 and 1 at 2.61 Å) and 4 Rb (2 at 3.38 and 2 at 3.79 Å)", "As4": "4 Cr (2 at 2.51, 1 at 2.54 and 1 at 2.58 Å) and 4 Rb (2 at 3.52 and 2 at 3.58 Å)"}, "shortest_distances_of_other_pairs_Å": {"Rb–Cr": 3.73, "Rb–Rb": 4.0}, "lowest_mixture_of_other_formulas": [{"formula": "RbCr2As2", "space_group": "I4/mmm", "share_of_atoms": 0.625, "formation_energy_eV_per_atom": -0.456, "structure_is_from": "Alexandria"}, {"formula": "Rb3Cr2As3", "space_group": "P2_1/m", "share_of_atoms": 0.333, "formation_energy_eV_per_atom": -0.495, "structure_is_from": "our own calculations"}, {"formula": "Cr", "share_of_atoms": 0.042}], "energy_above_that_mixture_meV_per_atom": 10}, "measured": ["Measured on Rb2Cr3As3 (P-6m2): band gap 0 eV (a metal, no gap)."], "notes_on_the_results": {"notes": ["The crystal's relaxation began in space group P-6m2 with 16 atoms in the primitive cell, and didn't keep that symmetry.", "Through its 4 As, each Cr shares edges with 4 Cr, and corners with 4 Cr (Cr–As–Cr 65 to 123°). That count leaves out Rb.", "The formation energy is relative to bcc Rb, antiferromagnetic bcc Cr and black As (not its usual form).", "No other structure of this formula was found to lie lower.", "A non-collinear magnetic order, of which none was calculated, is likely to be lower.", "It has no gap, as the valence and conduction bands overlap, by at least 0.60 eV."]}, "run_times": {"relaxation_and_ground_state": ["r²SCAN single point (16 atoms, 54 k-points, spin-polarised): 13 min on 4 vCPUs (AMD EPYC).", "r²SCAN single point, 2 runs (spin-polarised, light settings): 4.7 min (16 atoms, 160 k-points) and 29 min (32 atoms, 80 k-points) on 16 vCPUs (AMD EPYC).", "r²SCAN relaxation, 4 runs (spin-polarised): from 23 s (16 atoms, 144 k-points, 2 steps) to 4.7 min (32 atoms, 48 k-points, 9 steps) on 16 vCPUs (AMD EPYC), summing to 9.3 min.", "r²SCAN single point, 20 runs (spin-polarised): from 10 s (16 atoms, 144 k-points, light settings) to 63 s (16 atoms, 210 k-points) on 16 vCPUs (AMD EPYC), summing to 12 min.", "r²SCAN single point with band energies, 3 runs (16 atoms, 210 k-points, spin-polarised): from 64 s (bands at 19 k-points) to 2.3 min (bands at 116 k-points) on 16 vCPUs (AMD EPYC), summing to 4.6 min.", "Together these used 17 vCPU-hours."]}}